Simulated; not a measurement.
{"material": "amorphous As₃₃Ge₃₂Se₃₅", "nominal_atomic_percent": {"As": 33.0, "Ge": 32.0, "Se": 35.0}, "how_its_cells_were_made": "A learned potential (a NEP) cooled 6 melts of about 100 atoms (starting temperature 1200 K) at 0.7 K/ps, under 0.3 GPa, and another, PET-MAD, annealed them. VASP, in r²SCAN+rVV10 without spin, then relaxed each glass's atoms and volume at 0 K. The melts were cooled under a load, which was chosen to bring six trial glasses near their measured densities. So fast a quench leaves more disorder than a real glass has, and the composition may really crystallise or unmix.", "cell": "Number 2 of 6. One cell's values scatter about the glass's.", "atoms_in_the_cell": {"As": 34, "Ge": 33, "Se": 36}, "structure": {"method": "A learned potential's quench, last relaxed in r²SCAN+rVV10 by our DFT code.", "cubic_cell_side_angstrom": 14.055, "positions_angstrom": {"As": [[9.24, 8.98, 0.43], [12.66, 2.4, 10.78], [8.25, 10.65, 3.64], [4.3, 0.88, 0.37], [12.76, 6.57, 10.52], [13.28, 5.17, 12.48], [4.93, 10.36, 6.01], [2.1, 8.78, 10.89], [3.15, 11.14, 14.03], [5.62, 7.18, 3.49], [4.68, 8.89, 2.01], [2.76, 3.66, 6.67], [11.52, 9.88, 2.89], [13.47, 2.31, 13.16], [13.8, 8.57, 11.6], [9.95, 1.63, 12.45], [8.73, 12.51, 2.14], [5.71, 8.04, 5.9], [6.73, 2.59, 12.99], [8.22, 1.0, 0.04], [11.06, 5.57, 13.43], [10.45, 11.08, 0.98], [8.13, 8.61, 5.89], [10.38, 10.88, 4.87], [3.33, 1.97, 4.93], [1.27, 2.09, 7.93], [2.54, 6.82, 9.46], [0.49, 0.02, 1.45], [8.48, 3.33, 11.4], [0.37, 5.82, 8.9], [9.23, 11.5, 12.08], [8.45, 12.45, 6.96], [9.95, 7.96, 2.54], [6.59, 12.05, 1.05]], "Ge": [[4.11, 3.45, 3.12], [9.03, 6.44, 6.51], [11.16, 11.83, 8.66], [6.84, 11.78, 5.29], [6.92, 6.87, 12.48], [10.97, 3.99, 5.58], [8.85, 3.13, 7.95], [12.01, 4.4, 3.2], [6.94, 13.11, 9.05], [6.86, 9.64, 0.99], [7.69, 9.74, 11.22], [3.62, 1.5, 9.35], [11.23, 3.13, 13.93], [11.62, 6.35, 1.66], [13.13, 2.72, 6.63], [5.74, 4.42, 0.53], [8.37, 10.17, 7.79], [4.79, 1.36, 11.94], [3.87, 10.45, 3.81], [0.85, 11.78, 11.19], [5.37, 0.99, 5.87], [0.95, 11.57, 4.08], [1.13, 5.94, 2.96], [13.68, 0.38, 9.62], [0.63, 3.54, 9.82], [12.6, 13.66, 5.71], [2.53, 6.21, 6.1], [3.17, 5.66, 11.54], [7.45, 12.96, 13.04], [6.58, 4.36, 5.61], [0.45, 7.05, 13.39], [2.43, 13.41, 14.02], [3.53, 5.82, 3.79]], "Se": [[7.49, 5.3, 7.95], [6.42, 10.36, 9.29], [4.56, 13.77, 7.68], [5.53, 13.07, 11.67], [1.72, 10.56, 9.31], [6.06, 13.65, 4.04], [1.77, 9.33, 4.2], [13.88, 11.73, 6.2], [12.79, 0.06, 13.86], [5.55, 5.32, 11.27], [13.69, 1.37, 4.63], [5.83, 9.08, 12.74], [10.31, 9.5, 8.99], [2.95, 2.75, 1.1], [7.47, 2.02, 9.64], [3.01, 12.72, 3.81], [6.41, 3.21, 2.63], [8.61, 7.57, 10.94], [13.78, 7.64, 1.57], [12.59, 12.43, 10.75], [13.69, 11.91, 2.15], [7.58, 2.05, 5.97], [0.93, 10.68, 13.35], [11.32, 6.11, 6.83], [11.82, 0.78, 7.7], [1.87, 13.89, 11.6], [7.73, 5.99, 0.43], [4.54, 3.6, 8.24], [10.65, 2.72, 2.13], [8.65, 5.24, 4.47], [9.42, 12.92, 10.18], [2.8, 6.68, 13.69], [0.15, 3.87, 2.27], [10.76, 13.2, 4.31], [0.26, 6.23, 5.15], [2.29, 3.47, 11.58]]}}, "density": {"method": "The volume that VASP's r²SCAN+rVV10 gave after the learned potential's quench.", "known_error": "It was about 4% under the measured density in 32 chalcogenide glasses and films.", "g_per_cm3": 4.66}, "thermal_conductivity": {"method": "Calculated by the harmonic theory of Allen and Feldman, in r²SCAN+rVV10 without spin, by our plane-wave PAW DFT code. That relaxed the cell's atoms again at its volume, to 0.003 eV/Å, and found its force constants by perturbation theory, at 300 eV and Γ. They were interpolated to 4×4×4 wavevectors, with the long-ranged forces of the Born charges. A mode's diffusivity sums its couplings to the others by the heat flux, and we gave that sum's delta function a Gaussian's standard deviation of 0.44 meV, which is four spacings of the lower half of the modes. The modes have Bose–Einstein statistics, and the structure is frozen at every temperature. Anharmonicity, the long free paths of sound waves, any electrons' heat and a film's interfaces are left out.", "known_error": "It usually reads low, and it failed its check on changes. For about 35 chalcogenide glasses and films at room temperature, it gave a median of about 0.75 of the measured value, and 0.6 to 1.15 for eight in ten. Most bulk selenides read about 0.7, as did Ge₂Sb₂Te₅, the best-measured film, while one laboratory's films and two Te-rich glasses mostly read high. It followed the changes among bulk Ge–Ga–Se glasses, but among like tellurides it did worse than assuming none. Other temperatures are unchecked, and many such glasses soften or crystallise below 600 K.", "at_300_k_w_per_m_k": 0.192, "along_x_y_and_z_at_300_k_w_per_m_k": [0.181, 0.199, 0.195], "by_temperature_w_per_m_k": {"100 K": 0.169, "150 K": 0.182, "200 K": 0.187, "250 K": 0.19, "300 K": 0.192, "400 K": 0.193, "500 K": 0.194, "600 K": 0.194}}, "dielectric_response": {"method": "Perturbation theory in r²SCAN+rVV10 by our DFT code, on one shifted k-point, with the ions' part from the harmonic modes at Γ. One soft mode can dominate that part in a cell.", "known_error": "These weren't checked against measurements, and defect levels in a quenched cell's gap can inflate them. In 99 chalcogenide cells the electronic constant was a median 6% above that of a method in VASP, and the static one 9%.", "electronic_dielectric_constant": 11.9, "static_dielectric_constant": 19.1, "mean_born_charges_e": {"As": -0.22, "Ge": 2.07, "Se": -1.7}}, "run_times": ["r²SCAN+rVV10 relaxation, perturbation theory with a field and Allen–Feldman sums in our DFT code (103 atoms): 1,077 s on 16 vCPUs (AMD EPYC)."]}